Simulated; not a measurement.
{"formula": "CaHf2F11", "space_group": "Ibam", "property": "electric field gradients and quadrupole couplings", "method": {"name": "r²SCAN", "program": "dft", "known_error": "In our tests on 74 crystals, none a known magnet or with a U, 83 quadrupole couplings lay typically 10% from the measured ones, but small ones can be far off, and in four salts with nearly degenerate d orbitals Fe's Mössbauer splittings were mostly 1.6 to 3 times too large."}, "notes": ["The gradients are for atoms at rest. Vzz is the tensor's principal value of largest size. A coupling is the size of eQVzz/h, for the isotope's tabulated quadrupole moment Q (Stone, IAEA, INDC(NDS)-0833, 2021). A site's number counts its element's sites in the structure's order.", "Spin–orbit coupling is left out, which can move the gradients at and beside Hf. In our tests it moved some heavy elements' by next to nothing, and Bi's in Bi₂Se₃ by over half.", "The gradients are those of the magnetic state, whose order, uneven filling of the orbitals or slight distortion can give a site a gradient or an asymmetry that the structure's symmetry forbids. Where it makes a site's atoms differ, the largest is given. An NQR line leaves out the hyperfine field of that order, which would split it.", "The remaining notes are on the crystal's structure and ground state.", "r²SCAN can give a metal moments that are too large, or that the real one lacks, and can choose the wrong order."], "caution": "Some of these results are doubtful; see the notes after them.", "values": {"sites": {"Ca": {"Vzz_1e21_V_per_m2": 1.77, "asymmetry": 0.18, "Vzz_axis": "along c", "isotope": "43Ca", "quadrupole_coupling_size_MHz": 1.74, "highest_NQR_line_MHz": 0.373}, "Hf": {"Vzz_1e21_V_per_m2": -18.5, "asymmetry": 0.75, "isotope": "177Hf", "quadrupole_coupling_size_MHz": 1505, "highest_NQR_line_MHz": 303}, "F1": {"Vzz_1e21_V_per_m2": 9.0, "asymmetry": 0.15}, "F2": {"Vzz_1e21_V_per_m2": 8.64, "asymmetry": 0.01}, "F3": {"Vzz_1e21_V_per_m2": -3.66, "asymmetry": 0.84}, "F4": {"Vzz_1e21_V_per_m2": 3.86, "asymmetry": 0.87}}}, "structure": {"cell": {"a": 7.759, "b": 10.049, "c": 10.703}, "sites": [["Ca", "4a", 0, 0, 0.25], ["Hf", "8j", 0.1357, 0.3197, 0], ["F", "4d", 0.5, 0, 0], ["F", "8j", 0.1285, 0.7174, 0], ["F", "16k", 0.1027, 0.1832, 0.1365], ["F", "16k", 0.2361, 0.0785, 0.368]], "relaxed_in": "r²SCAN", "starting_structure": "a calculated one from the Alexandria database"}, "ground_state": {"method": "r²SCAN", "program": "dft", "energy_above_hull_meV_per_atom": 93, "magnetic_order": "ferromagnetic", "kind_of_order_is_decided_in_this_method": false}, "notes_on_the_results": {"notes": ["At Hf, F1, F2, F3 and F4, a coarser mesh of k-points may change the gradient by up to a quarter, or by 0.04 × 10²¹ V/m² where it is small.", "Where the asymmetry is near 1, Vzz's sign and axis say little.", "The remaining notes are on the crystal's structure and ground state.", "The magnetic order is undecided, since a rougher run with opposed spins, which are slight within the atomic spheres, ended near or below parallel spins and wasn't followed up.", "The ground state's Fermi level lies about 0.1 eV below a gap of about 7.4 eV, with 2 holes between them for every 28 atoms. The crystal's carriers and moments are those of holes in its anions' p bands. A functional without exact exchange spreads such holes too far, and so can a hybrid on the same symmetric structure. A real crystal would probably trap them, on single anions or in bonds between two, and not be a magnetic metal."]}, "run_times": {"this_property": ["r²SCAN single point with electric field gradients, 2 runs (28 atoms, spin-polarised): 52 s (144 k-points) and 68 s (256 k-points) on 16 vCPUs (AMD EPYC)."]}}